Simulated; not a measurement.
{"formula": "Ti2NbAs2", "space_group": "P4/mbm", "property": "orbital make-up of the electronic states", "method": {"name": "r²SCAN, with Löwdin's projections of the states", "program": "our DFT code", "known_error": "In our tests on 61 crystals, our DFT code and VASP agreed within 0.05 eV on a centre and 1 point on a share nine times in ten, but another choice of orbitals often changes a share by 10 to 60% of itself, and typically moves a centre by 0.1 eV, or by 0.3 for an early metal's d and 0.7 for a metal's p."}, "notes": ["Our DFT code projects the states on free atoms' orbitals, made orthogonal by Löwdin's method, and our own script averages over energy, so counts and shares are approximate.", "A shell's centre is the mean energy of the middle 80% of its filled states, over all its element's atoms, and its marks are the means around their 10% and 90% points. Its count includes its share of the bonds, so a formally empty shell has one too.", "Energies are from the Fermi level, and states are counted down to −17 eV. A shell may have gaps between its marks, so its centre is a mean and needn't be a level. Weight in a distant band can pull a mark far out, and the centre too.", "Densities of states are of both spins, and are converged to about 5%, except beside narrow peaks and in dips. Those at the Fermi level are averaged over about 0.1 eV, so beside a steep edge they take in its tail.", "The rest of the states lies in shells that aren't named, such as most elements' outer s, or in no orbital, as between the atoms. Most metals' empty p shells aren't projected on, so their neighbours' counts and shares take in part of that weight."], "values": {"filled_shells": {"Ti 3d": {"electrons_per_atom": 3.0, "centre_eV": -2.23, "lower_mark_eV": -6.2, "upper_mark_eV": -0.4}, "Nb 4d": {"electrons_per_atom": 4.5, "centre_eV": -2.29, "lower_mark_eV": -6.4, "upper_mark_eV": -0.4}, "As 4s": {"electrons_per_atom": 1.5, "centre_eV": -12.35, "lower_mark_eV": -13.5, "upper_mark_eV": -9.4}, "As 4p": {"electrons_per_atom": 3.7, "centre_eV": -4.54, "lower_mark_eV": -6.5, "upper_mark_eV": -2.4}}, "states_at_the_fermi_level_per_eV_per_atom": 0.58, "mean_states_per_eV_per_atom_in_ranges_from_the_fermi_level": {"−1.5 to 0 eV": 0.65, "−0.3 to 0 eV": 0.66, "0 to 0.3 eV": 0.52, "0 to 1.5 eV": 0.93}, "shares_at_the_fermi_level_percent": {"Ti 3d": 50, "Nb 4d": 36, "As 4p": 8, "As 4s": 1, "the rest": 4}, "states_at_the_fermi_level_per_eV_per_atom_of_its_element": {"Ti 3d": 0.73, "Nb 4d": 1.04, "As 4s": 0.015, "As 4p": 0.12}}, "structure": {"cell": {"a": 6.87, "c": 3.446}, "sites": [["Ti", "4g", 0.1515, 0.6515, 0], ["Nb", "2b", 0, 0, 0.5], ["As", "4h", 0.3536, 0.8536, 0.5]], "relaxed_in": "r²SCAN", "starting_structure": "a calculated one from the Alexandria database"}, "ground_state": {"method": "r²SCAN", "program": "our DFT code", "energy_above_hull_meV_per_atom": 83, "magnetic_order": "none"}, "notes_on_the_results": {"notes": ["Within 1.5 eV of the Fermi level the density of states, per eV and atom and averaged over about 0.1 eV, is highest (1.59) at the upper end of that range. Within 1.5 eV of the Fermi level it is lowest (0.42) at −0.40 eV."]}, "run_times": {"this_property": ["Our DFT code, r²SCAN single point with density of states (10 atoms, 250 k-points, 1,900-point k-mesh for the density of states): 26 s on 16 vCPUs (Intel Xeon)."]}}